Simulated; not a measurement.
{"formula": "Na2Cl3F6", "space_group": "C2/c", "property": "relaxed structure and formation energy", "method": {"name": "r²SCAN", "program": "dft", "known_error": "On oxides and halides in our tests, it missed measured formation enthalpies by 0.07 eV per atom and volumes by 1% on average. Its competing phases and elements may have used any of our builds. Put on one zero, their energies agreed within 0.13 meV per atom in nine of ten, but about one magnetic run in fifty ended in another state."}, "notes": ["A learned potential took the relaxation's first steps, and DFT finished it. No distortion of lower symmetry was looked for, except any that an order of spins or orbitals brings, so the crystal may be unstable against one.", "The hull is built from a list of measured and predicted phases of these elements, in the same method. Most of those were relaxed by a learned potential and then loosely by DFT, which in a few left the potential's cell as it was.", "A label such as Cl1 counts that element's sites, in the structure's order.", "The formation energy is relative to bcc Na, Cl₂ molecules and F₂ molecules.", "Our list of phases has no other structure of this formula, so none was compared.", "r²SCAN can choose the wrong magnetic order, or give one to a crystal that really has none."], "caution": "Some of these results are doubtful; see the notes after them.", "structure": {"cell": {"a": 9.301, "b": 6.865, "c": 12.589, "beta": 105.34}, "sites": [["Na", "8f", 0.0607, 0.2482, -0.0015], ["Cl", "4e", 0, 0.0446, 0.25], ["Cl", "8f", 0.1606, 0.4261, 0.7514], ["F", "8f", 0.039, 0.0408, 0.4007], ["F", "8f", 0.1022, 0.4738, 0.6035], ["F", "8f", 0.2146, 0.3738, 0.8985]], "relaxed_in": "r²SCAN", "before_relaxation": {"source": "a calculated one from the Alexandria database", "space_group": "C2/c", "cell": {"a": 10.769, "b": 6.314, "c": 12.827, "beta": 106.33}, "sites": [["Na", "8f", 0.0825, 0.2499, 0.0001], ["Cl", "4e", 0, 0.0664, 0.25], ["Cl", "8f", 0.1589, 0.4102, 0.7501], ["F", "8f", 0.0289, 0.063, 0.3986], ["F", "8f", 0.0977, 0.4402, 0.6015], ["F", "8f", 0.2169, 0.377, 0.8987]]}}, "values": {"formation_energy_eV_per_atom": -1.414, "energy_above_hull_meV_per_atom": 40, "cohesive_energy_eV_per_atom": 2.44, "band_gap_eV": 0.08, "gap_is_direct": false, "least_direct_gap_eV": 0.15, "density_g_per_cm3": 2.28, "volume_Å3_per_atom": 17.62, "magnetic_order": "ferromagnetic", "kind_of_order_is_decided_in_this_method": false, "net_moment_μB_per_formula_unit": 1.0, "dimensions_of_bonding": 3, "is_polar": false, "nearest_neighbours_Å": {"Cl–F": 1.82, "Na–F": 2.26}, "neighbours": {"Na": "6 F at 2.26 to 2.32 Å [NaF₆ octahedron, angles 75 to 115°]", "Cl1": "2 F at 1.83 Å (178° apart)", "Cl2": "2 F at 1.82 and 1.83 Å (178° apart)", "F1": "1 Cl at 1.83 Å and 2 Na at 2.26 and 2.32 Å", "F2": "1 Cl at 1.83 Å and 2 Na at 2.30 Å", "F3": "1 Cl at 1.82 Å and 2 Na at 2.31 Å"}, "shortest_distances_of_other_pairs_Å": {"Na–Na": 3.51}, "lowest_mixture_of_other_formulas": [{"formula": "NaClF4", "space_group": "I4/mcm", "share_of_atoms": 0.727, "formation_energy_eV_per_atom": -1.485, "structure_is_by_analogy": true}, {"formula": "Cl2", "space_group": "Cmce", "share_of_atoms": 0.151, "formation_energy_eV_per_atom": -0.108, "structure_is_from": "the Materials Project"}, {"formula": "NaF", "space_group": "Fm-3m", "share_of_atoms": 0.121, "formation_energy_eV_per_atom": -2.951, "structure_is_from": "the Materials Project"}], "energy_above_that_mixture_meV_per_atom": 40}, "notes_on_the_results": {"notes": ["Through its 6 F, Na shares edges with 3 Na. That count leaves out Cl.", "The magnetic order is undecided, since the lowest states are too close to rank with confidence.", "The band gap runs from the top of the valence bands at Γ in the majority spin to the bottom of the conduction bands at a point near k = (0.54, 0.05, −0.59) in the other. The least direct gap within one spin lies at a point near k = (0.52, 0.06, 0.3). Here k is in the reciprocal axes of the conventional cell.", "In r²SCAN, a gap as narrow as this crystal's is often half the real one, or less."]}, "run_times": {"relaxation_and_ground_state": ["The learned potential PET-MAD, first guess at the structure, which DFT may not use (22 atoms): 15 s on 4 vCPUs (AMD EPYC).", "r²SCAN single point, 2 runs (22 atoms): 14 s (36 k-points, light settings) and 31 s (24 k-points, spin-polarised) on 4 vCPUs (Intel Xeon).", "r²SCAN single point, 18 runs (spin-polarised): from 4 s (22 atoms, 36 k-points, light settings) to 28 s (22 atoms, 120 k-points) on 16 vCPUs, summing to 3.5 min.", "r²SCAN relaxation, 2 runs (22 atoms, spin-polarised): 45 s (50 k-points, 9 steps) and 53 s (100 k-points, 12 steps) on 16 vCPUs (Intel Xeon).", "r²SCAN single point with band energies, 3 runs (22 atoms, 120 k-points, spin-polarised): from 12 s (bands at 64 k-points) to 39 s (bands at 120 k-points) on 16 vCPUs, summing to 65 s.", "Together these used 1.7 vCPU-hours."]}}